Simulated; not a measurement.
{"material": "amorphous SiO₂/largely crystalline HfO₂ with an oxide layer of 75% Ba and 25% Mg", "family": "dipole layers between amorphous silica and largely crystalline hafnia", "design": {"dopant": "Ba", "codopant": "Mg", "share": 25}, "added_cations_1e14_per_cm2": {"Ba": 5.44, "Mg": 1.81}, "method": "Learned potentials made this structure. NEP89 quenched the two films, and PET-MAD relaxed them, and then, with every mass set to 25 u, melted the middle of the stack at 5000 K, held it at 3200 K for 4.5 ps, cooled it to 1400 K in 9 ps and then to 100 K, and relaxed it. r²SCAN at 500 eV (PAW, Γ point, dipole correction) then relaxed it for up to 12 steps, towards 0.12 eV/Å. Atoms tagged 0 stayed where the potentials put them, and those tagged 2 moved as one body. The undoped stacks' and crystalline oxides' values were calculated beforehand in the DFT code, with the same PAW files. A threshold shift is the vacuum step of a blank, which is the same stack with a layer of HfO₂, less this stack's.", "check_against_measurements": "This method missed its check: for six elements, differences between mean shifts were 0.32 V off, where 0.25 was allowed and predicting no change gives 0.44. That supports a large change's direction, and not its size. The other quantities are unchecked. No measured shift was compared for Ba.", "limits": "There is no silicon channel, gate metal or fixed charge, and the layer was put at the interface by hand. The potentials have no explicit long-range electrostatics. PET-MAD's energies favour large dipoles more than r²SCAN's do, so it probably exaggerates differences between layers. The slab's free faces can set its gap. The melt's height is fixed by an assumed volume for each oxide, which the added thickness mostly repeats.", "note": "This is one small glass. Its step scatters from glass to glass by 0.6 to 1.2 V, depending on the layer, so only the mean of many is a prediction. A state's shares are as the DFT code divides it among the atoms, and another division would give other shares.", "zero_of_the_shifts": "The blank only adds HfO₂ to HfO₂, which should shift nothing, yet its vacuum step lies 0.26 ± 0.05 V from that of the stack with no layer, for an unknown cause. So the zero of these shifts is unsure by about that much, and those from the blank were mostly more negative than the measured ones.", "threshold_shift_of_all_cells_V": {"mean": -1.314, "standard_error": 0.082, "cells": 126, "mean_from_the_stack_with_no_layer": -1.048}, "r2SCAN": {"vacuum_step_hafnia_less_silica_eV": 0.297, "slab_gap_eV": 3.586, "highest_filled_state_shares": {"O": 0.96, "Si": 0.0, "Hf": 0.04, "Ba": 0.0, "Mg": 0.0}, "lowest_empty_state_shares": {"O": 0.69, "Si": 0.18, "Hf": 0.03, "Ba": 0.09, "Mg": 0.01}, "threshold_shift_V": -1.978, "largest_force_left_eV_per_angstrom": 0.104, "dopants": {"Ba": {"effective_coordination_number": 5.98, "oxygen_bond_angstrom": 2.727, "share_of_its_oxygens_on_Si": 0.54, "share_of_its_oxygens_on_Hf": 0.54}, "Mg": {"effective_coordination_number": 3.86, "oxygen_bond_angstrom": 1.968, "share_of_its_oxygens_on_Si": 0.57, "share_of_its_oxygens_on_Hf": 0.57}}, "Si_O_Si_bridges": 40, "oxygens_on_one_Si": 16, "O_O_bonds": 0}, "structure_from_the_learned_potentials": {"cell_angstrom": [10.5, 10.5, 29.0], "elements": "O O Si O O Si O Si Si O O O Si O O O O O O O O O O Si O O O O O Si Si O Si Si O O O O Si O O O O Si Si O Si Si Si O O Si Si O Si O O O Si O O O Si O Si O O Si O O O Si O O Hf O O O Hf O Hf O O O O O O Hf O O Hf O O O O O Hf O Hf O Hf O Hf O Hf Hf O Hf Hf Hf O Hf O O Hf O O Hf O Hf O Hf O O O O O O O O Hf Hf O Hf O O O O Hf O Hf O O O O O Ba Mg Mg O O Ba O Ba Ba O Ba O Ba O", "tags": "1011100100000111101111000110011001011110001000101000001011010010000110101212212112111221121111211222112222122221212121221122122111121112222112121111111111111111", "positions_angstrom": [[6.748, 7.63, 11.204], [4.267, 9.809, 8.618], [1.403, 0.2, 10.927], [3.228, 2.3, 14.237], [0.204, 1.112, 10.356], [1.011, 0.326, 6.571], [6.202, 9.382, 6.698], [8.117, 0.333, 12.021], [4.406, 6.244, 7.039], [1.91, 1.123, 5.469], [3.037, 5.492, 7.43], [6.726, 3.792, 5.01], [10.164, 8.204, 6.458], [0.936, 6.173, 9.934], [6.777, 0.547, 12.81], [1.373, 10.441, 12.509], [10.11, 3.758, 10.456], [7.624, 4.59, 7.428], [1.741, 9.28, 10.124], [10.03, 6.811, 16.111], [1.666, 4.463, 11.82], [2.813, 0.846, 10.29], [8.337, 10.475, 7.688], [10.288, 6.881, 8.999], [7.386, 8.302, 8.737], [1.948, 3.922, 9.206], [8.199, 9.789, 10.772], [5.408, 3.419, 7.292], [9.9, 5.67, 7.994], [0.227, 10.47, 13.736], [8.565, 6.288, 16.798], [10.489, 1.35, 7.276], [3.357, 1.663, 5.996], [1.009, 4.595, 10.348], [8.288, 2.269, 6.356], [5.204, 3.81, 15.012], [5.76, 8.359, 13.624], [4.965, 3.157, 12.445], [7.905, 8.264, 10.265], [9.252, 4.658, 5.506], [2.946, 2.609, 7.277], [0.332, 9.541, 5.845], [8.34, 7.655, 13.348], [2.288, 4.052, 7.605], [7.985, 3.82, 6.038], [8.599, 2.178, 8.992], [9.536, 2.254, 10.298], [4.647, 9.438, 7.077], [2.772, 10.142, 9.13], [0.233, 6.815, 5.823], [1.908, 10.267, 7.795], [6.268, 4.406, 8.281], [8.918, 1.454, 7.594], [4.84, 5.424, 5.674], [4.17, 3.525, 13.757], [10.433, 8.205, 8.072], [0.377, 1.376, 14.46], [6.355, 4.021, 9.799], [7.622, 9.087, 7.351], [9.22, 7.311, 10.164], [4.16, 0.255, 6.224], [5.475, 5.844, 8.248], [1.697, 4.995, 13.399], [4.175, 7.852, 6.83], [10.364, 5.351, 6.461], [8.543, 8.26, 6.298], [1.026, 4.237, 6.604], [6.834, 7.377, 12.881], [7.348, 6.91, 16.02], [4.233, 2.712, 5.08], [8.578, 1.859, 11.532], [5.255, 3.833, 5.695], [3.016, 8.264, 16.944], [6.793, 0.698, 23.93], [7.076, 2.739, 19.93], [6.796, 4.197, 23.94], [1.542, 0.696, 23.93], [6.643, 2.811, 17.899], [2.837, 9.438, 23.561], [0.532, 9.268, 18.171], [6.417, 5.849, 19.641], [9.563, 2.446, 22.171], [5.903, 0.909, 20.258], [9.264, 10.388, 13.069], [8.097, 9.444, 19.12], [9.235, 7.698, 23.982], [6.841, 5.944, 21.978], [5.492, 2.32, 16.323], [5.536, 4.141, 20.291], [6.838, 9.448, 21.973], [3.054, 6.647, 18.142], [0.392, 0.489, 20.264], [2.87, 7.671, 19.773], [5.821, 7.642, 20.335], [6.842, 2.454, 21.976], [0.112, 7.673, 20.378], [0.72, 5.041, 16.446], [1.59, 5.942, 21.978], [2.84, 2.442, 23.564], [6.794, 7.699, 23.931], [6.281, 9.511, 19.71], [9.342, 0.696, 16.869], [8.089, 9.444, 23.556], [4.31, 9.44, 22.171], [0.176, 0.696, 22.456], [8.09, 2.444, 23.56], [3.588, 2.043, 17.118], [8.09, 5.945, 23.563], [2.839, 5.94, 23.566], [0.175, 7.695, 22.457], [3.983, 7.692, 23.988], [8.697, 2.587, 17.058], [3.988, 4.19, 23.99], [6.304, 5.852, 13.036], [5.424, 7.692, 22.46], [8.05, 4.562, 19.892], [4.312, 5.942, 22.177], [9.602, 0.075, 18.76], [1.542, 7.692, 23.933], [0.179, 4.195, 22.461], [0.565, 3.043, 17.003], [1.65, 9.2, 19.887], [9.234, 0.692, 23.982], [9.561, 9.446, 22.165], [4.945, 5.988, 18.236], [3.982, 0.687, 23.984], [1.592, 2.452, 21.977], [2.978, 0.015, 19.072], [0.247, 4.206, 20.384], [2.627, 5.452, 16.466], [3.783, 10.28, 17.274], [5.429, 4.194, 22.464], [2.188, 0.117, 15.988], [1.818, 2.042, 15.664], [8.957, 4.651, 16.641], [4.315, 2.444, 22.177], [1.588, 9.443, 21.974], [9.238, 4.193, 23.984], [5.424, 0.692, 22.458], [0.947, 5.836, 18.348], [9.948, 5.856, 19.778], [1.545, 4.194, 23.939], [8.767, 1.981, 19.05], [9.562, 5.945, 22.174], [3.347, 4.949, 13.59], [5.49, 9.458, 17.924], [4.398, 0.08, 13.068], [1.154, 8.962, 16.365], [10.047, 7.399, 14.111], [8.382, 6.516, 18.417], [1.078, 4.029, 14.571], [4.925, 6.51, 15.355], [7.464, 2.221, 15.541], [4.716, 5.376, 10.983], [7.431, 3.541, 13.228], [5.179, 0.458, 15.725], [2.212, 2.629, 19.561], [0.302, 9.134, 14.623], [7.511, 9.668, 15.39], [1.08, 6.427, 13.572]]}, "structure_after_r2SCAN": {"cell_angstrom": [10.5, 10.5, 29.0], "elements": "O O Si O O Si O Si Si O O O Si O O O O O O O O O O Si O O O O O Si Si O Si Si O O O O Si O O O O Si Si O Si Si Si O O Si Si O Si O O O Si O O O Si O Si O O Si O O O Si O O Hf O O O Hf O Hf O O O O O O Hf O O Hf O O O O O Hf O Hf O Hf O Hf O Hf Hf O Hf Hf Hf O Hf O O Hf O O Hf O Hf O Hf O O O O O O O O Hf Hf O Hf O O O O Hf O Hf O O O O O Ba Mg Mg O O Ba O Ba Ba O Ba O Ba O", "tags": "1011100100000111101111000110011001011110001000101000001011010010000110101212212112111221121111211222112222122221212121221122122111121112222112121111111111111111", "positions_angstrom": [[6.771, 7.653, 11.224], [4.267, 9.809, 8.618], [1.473, 0.306, 10.944], [3.263, 2.39, 14.246], [0.219, 1.152, 10.383], [1.011, 0.326, 6.571], [6.202, 9.382, 6.698], [8.202, 0.339, 12.043], [4.406, 6.244, 7.039], [1.91, 1.123, 5.469], [3.037, 5.492, 7.43], [6.726, 3.792, 5.01], [10.164, 8.204, 6.458], [0.946, 6.182, 9.922], [6.928, 0.517, 12.947], [1.546, 10.596, 12.532], [10.115, 3.783, 10.454], [7.624, 4.59, 7.428], [1.801, 9.361, 10.17], [10.14, 6.862, 16.098], [1.703, 4.465, 11.814], [2.827, 0.964, 10.209], [8.337, 10.475, 7.688], [10.288, 6.881, 8.999], [7.386, 8.302, 8.737], [1.937, 3.921, 9.195], [8.198, 9.816, 10.765], [5.408, 3.419, 7.292], [9.9, 5.67, 7.994], [0.363, 10.548, 13.736], [8.677, 6.363, 16.814], [10.489, 1.35, 7.276], [3.357, 1.663, 5.996], [1.027, 4.606, 10.356], [8.288, 2.269, 6.356], [5.244, 3.881, 15.067], [5.807, 8.386, 13.654], [5.083, 3.197, 12.52], [7.914, 8.285, 10.271], [9.252, 4.658, 5.506], [2.946, 2.609, 7.277], [0.332, 9.541, 5.845], [8.41, 7.768, 13.331], [2.288, 4.052, 7.605], [7.985, 3.82, 6.038], [8.599, 2.178, 8.992], [9.534, 2.278, 10.306], [4.647, 9.438, 7.077], [2.787, 10.204, 9.127], [0.233, 6.815, 5.823], [1.908, 10.267, 7.795], [6.268, 4.406, 8.281], [8.918, 1.454, 7.594], [4.84, 5.424, 5.674], [4.237, 3.596, 13.796], [10.433, 8.205, 8.072], [0.453, 1.443, 14.492], [6.376, 4.013, 9.789], [7.622, 9.087, 7.351], [9.222, 7.32, 10.157], [4.16, 0.255, 6.224], [5.475, 5.844, 8.248], [1.755, 5.073, 13.378], [4.175, 7.852, 6.83], [10.364, 5.351, 6.461], [8.543, 8.26, 6.298], [1.026, 4.237, 6.604], [6.901, 7.434, 12.913], [7.467, 6.999, 16.032], [4.233, 2.712, 5.08], [8.562, 1.887, 11.528], [5.255, 3.833, 5.695], [3.144, 8.339, 16.963], [6.94, 0.771, 23.988], [7.191, 2.799, 19.997], [6.943, 4.27, 23.997], [1.689, 0.769, 23.988], [6.725, 2.858, 17.961], [2.985, 9.511, 23.619], [0.638, 9.362, 18.197], [6.525, 5.913, 19.693], [9.71, 2.519, 22.228], [6.039, 0.985, 20.311], [9.469, 10.415, 12.946], [8.22, 9.523, 19.187], [9.382, 7.771, 24.04], [6.988, 6.017, 22.036], [5.578, 2.402, 16.386], [5.671, 4.207, 20.344], [6.985, 9.521, 22.03], [3.133, 6.709, 18.177], [0.508, 0.557, 20.309], [2.989, 7.764, 19.776], [5.961, 7.712, 20.378], [6.989, 2.527, 22.034], [0.247, 7.749, 20.424], [0.812, 5.106, 16.492], [1.737, 6.015, 22.036], [2.987, 2.515, 23.622], [6.941, 7.772, 23.989], [6.408, 9.584, 19.775], [9.407, 0.774, 16.912], [8.236, 9.517, 23.614], [4.457, 9.513, 22.228], [0.323, 0.769, 22.514], [8.238, 2.517, 23.618], [3.655, 2.124, 17.132], [8.237, 6.018, 23.621], [2.986, 6.013, 23.623], [0.322, 7.768, 22.515], [4.13, 7.765, 24.046], [8.776, 2.663, 17.117], [4.135, 4.263, 24.048], [6.426, 5.892, 13.08], [5.571, 7.765, 22.518], [8.17, 4.651, 19.919], [4.46, 6.015, 22.235], [9.712, 0.159, 18.807], [1.689, 7.765, 23.991], [0.326, 4.268, 22.518], [0.651, 3.105, 17.031], [1.745, 9.272, 19.939], [9.382, 0.765, 24.039], [9.708, 9.519, 22.222], [5.025, 6.044, 18.288], [4.13, 0.76, 24.041], [1.74, 2.525, 22.035], [3.083, 0.085, 19.106], [0.38, 4.292, 20.429], [2.705, 5.553, 16.446], [3.884, 10.329, 17.323], [5.576, 4.267, 22.522], [2.295, 0.177, 16.001], [1.904, 2.097, 15.714], [9.029, 4.721, 16.662], [4.462, 2.518, 22.234], [1.735, 9.516, 22.032], [9.385, 4.266, 24.042], [5.571, 0.765, 22.516], [1.059, 5.896, 18.382], [10.058, 5.926, 19.846], [1.692, 4.268, 23.996], [8.884, 2.066, 19.098], [9.71, 6.018, 22.232], [3.412, 5.013, 13.564], [5.613, 9.568, 17.979], [4.497, 0.154, 13.196], [1.263, 9.032, 16.391], [10.136, 7.483, 14.094], [8.529, 6.606, 18.43], [1.119, 4.159, 14.576], [5.033, 6.563, 15.426], [7.528, 2.306, 15.593], [4.824, 5.409, 11.061], [7.542, 3.581, 13.33], [5.27, 0.543, 15.766], [2.322, 2.698, 19.618], [0.429, 9.206, 14.618], [7.592, 9.75, 15.45], [1.136, 6.517, 13.424]]}, "run_times": ["melt and quench of 2 cells with the learned potential PET-MAD, 64 runs (160 atoms): 1,938 to 5,224 s each on 4 vCPUs (AMD EPYC, Intel Xeon).", "r²SCAN relaxation, 127 runs (160 atoms): 118 to 1,087 s each on 16 vCPUs (AMD EPYC, Intel Xeon).", "HSE06 single point, 4 runs (160 atoms): 480 to 941 s each on 16 vCPUs (AMD EPYC, Intel Xeon)."]}